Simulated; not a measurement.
{"formula": "Hg2SICl", "space_group": "C2/m", "property": "effective masses", "method": {"name": "r²SCAN+rVV10 without spin–orbit coupling or phonons, as the bare bands' conductivity masses, averaged over each edge's carriers at 300 K", "program": "The DFT code and BoltzTraP2 26.3.1", "known_error": "In our tests against HSE06 with spin–orbit coupling, r²SCAN's mean masses were 8% off for the electrons of 12 semiconductors and 13% off for the holes of nine, which were mostly too light."}, "notes": ["A carrier's mass is the harmonic mean over directions.", "The distance to the next band is the least at one k-point, among the states within 0.1 eV of the edge.", "Spin–orbit coupling on its heavy atoms can change the masses markedly.", "Values are capped at 50 mₑ. A heavier mass is only rough, and the interpolation's noise can make it far too light.", "Coordinates of k are in the reciprocal axes of the conventional cell.", "The remaining notes are on the crystal's structure and ground state.", "The gap in r²SCAN+rVV10 is typically 20 to 30% too narrow, by our tests."], "structure": {"cell": {"a": 13.612, "b": 4.266, "c": 10.949, "beta": 110.37}, "sites": [["Hg", "4i", 0.0645, 0, 0.3526], ["Hg", "4i", 0.3494, 0, 0.1464], ["S", "4i", 0.4663, 0, 0.7757], ["I", "4i", 0.1755, 0, 0.6182], ["Cl", "4i", 0.1637, 0, 0.0596]], "relaxed_in": "r²SCAN+rVV10", "starting_structure": "a calculated one from the Alexandria database"}, "values": {"electron_mass_mₑ": 0.29, "electron_masses_by_direction_mₑ": {"along b": 0.23, "at 16° from the normal to the bc plane": 0.26, "at 16° from c": 0.44}, "electron_density_of_states_mass_mₑ": 0.29, "effective_density_of_conduction_states_at_300_K_per_cm3": 3.9e+18, "conduction_bottom_at": "Γ", "distance_to_the_next_conduction_band_eV": 0.5, "hole_mass_mₑ": 1.5, "hole_masses_by_direction_mₑ": {"along b": 0.53, "along a": 15, "normal to the ab plane": "over 50"}, "hole_density_of_states_mass_mₑ": 4.1, "effective_density_of_valence_states_at_300_K_per_cm3": 2.1e+20, "valence_top_at": "zone-boundary point k = (1, 0, −0.5)", "distance_to_the_next_valence_band_eV": 0.14}, "ground_state": {"method": "r²SCAN+rVV10", "program": "dft", "energy_above_hull_meV_per_atom": 64, "magnetic_order": "none"}, "notes_on_the_results": {"notes": ["Holes, whose edge lies at the zone-boundary point k = (1, 0, −0.5): 0.53 mₑ along b, 14.8 along a and 380 normal to the ab plane, with a harmonic mean of 1.52. Their density-of-states mass, with all bands and valleys, is 4.09 mₑ. At the edge's own wavevector, the next band lies 0.15 eV lower. Among the states within 0.1 eV of the edge, that vertical distance falls to about 0.14 eV."]}, "run_times": {"this_property": ["r²SCAN+rVV10 single point with band energies, 6 runs (10 atoms, 36 k-points): from 10 s (bands at 58 k-points) to 25 s (bands at 320 k-points) on 16 vCPUs (Intel Xeon), summing to 97 s.", "BoltzTraP2, band interpolation and Boltzmann transport (10 atoms, 5 bands, 516 irreducible k-points): 27 s on 4 vCPUs (AMD EPYC).", "Together these used 28 vCPU-minutes."]}}